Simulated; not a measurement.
{"material": "amorphous Zr₇₀Si₁₆Ta₁₄", "family": "amorphous metals", "design": {"base": "Zr", "second": "Si", "second_percent": 16, "third": "Ta", "third_percent": 14, "fourth": null, "fourth_percent": 0}, "nominal_atomic_percent": {"Si": 16.0, "Ta": 14.0, "Zr": 70.0}, "method": "One cell of this glass, which learned potentials quenched from the melt and DFT then relaxed. One cell's values scatter about the glass's. So fast a quench leaves more disorder than a real glass has, and the composition may really crystallise or unmix. VASP then calculated the cells in r²SCAN at one k-point, without spin. A cell counts as relaxed if no force is over 0.15 eV/Å. For the moduli, our DFT code relaxed the atoms of this cell further, to a tolerance of 0.01 eV/Å, in r²SCAN at one k-point, at VASP's volume and with spin treated as in VASP. No atom moved by more than 0.04 Å. Our DFT code then relaxed the atoms again under each of six strains, at ±1%. A cell gives no moduli if an atom then moves by over 0.15 Å. One k-point is coarse for a metal, so a finer mesh could move the moduli either way. The moduli are Voigt's averages, an upper bound. Neighbours are counted within the mean of their solid-angle shells, and their means are over the atoms. The mean bond length averages each kind of bond's median. The formation energy is from the elements' crystals and molecules, whose runs had their own cutoff and k-meshes, with no correction.", "check_against_measurements": {"summary": "Against measurements on amorphous metals, this method's mean error, and its root-mean-square error in a change, were: density 3% high and 9% (31 cases); Young's modulus 9% low and 17% (58 cases, and 2 with no value). Over amorphous materials of all sorts, they were 1% high and 2% for 50 bond lengths, and 1% high and 13% for 53 coordination numbers. No formation energy or thermal conductivity was compared. Magnetisations were compared almost only for alloys rich in Fe, Co and Ni. The spins start parallel, so a dilute alloy can keep a moment here and really be no ferromagnet, as Co₄₅Y₅₅ did, with 0.12 T. Moduli for which DFT relaxed the atoms under strain, as here, weren't compared with measurements. In those that were, a learned potential proposed how the atoms shift, which relaxes them less fully, and so gives stiffer values. So this record's method is probably further below measured moduli, on average, than that comparison shows.", "properties": {"density": {"bar": "missed, with an error in a change of 9%, against a bar of 5.5% and 80% for predicting no change", "least_change_taken_as_resolved": "10%"}, "Young's modulus": {"bar": "unchecked", "least_change_taken_as_resolved": "22%"}}}, "atoms_in_the_cell": {"Si": 16, "Ta": 14, "Zr": 70}, "density_g_per_cm3": 7.417, "youngs_modulus_gpa": 86.143, "mean_coordination": 12.12, "mean_bond_length_angstrom": 3.105, "formation_energy_ev_per_atom": -0.184, "bulk_modulus_gpa": 109.151, "shear_modulus_gpa": 31.474, "failures": [], "structure_from_the_learned_potential": {"cubic_cell_side_angstrom": 12.8, "positions_angstrom": {"Si": [[6.139, 7.808, 12.326], [10.89, 3.01, 9.38], [3.927, 6.278, 9.034], [2.247, 0.094, 4.833], [0.474, 10.473, 6.614], [9.009, 3.568, 4.425], [2.351, 7.225, 5.171], [4.098, 2.494, 7.019], [1.349, 10.515, 0.884], [2.456, 4.114, 12.137], [12.624, 8.35, 9.616], [10.943, 12.663, 12.246], [8.78, 6.986, 7.586], [7.538, 1.635, 9.259], [1.982, 1.012, 10.257], [5.956, 10.245, 6.148]], "Ta": [[3.756, 1.752, 3.111], [12.519, 8.551, 1.486], [9.248, 3.348, 1.754], [7.802, 12.102, 5.481], [6.898, 12.213, 8.019], [3.004, 5.158, 3.638], [0.389, 0.917, 3.238], [6.883, 2.568, 0.724], [8.695, 7.587, 12.21], [4.941, 3.555, 4.785], [7.135, 6.512, 10.162], [7.207, 5.426, 0.332], [0.202, 8.516, 4.96], [11.44, 1.779, 1.221]], "Zr": [[1.5, 3.114, 1.75], [5.021, 7.467, 4.832], [7.171, 5.298, 6.064], [7.013, 5.079, 3.171], [3.011, 11.941, 2.439], [9.728, 4.956, 11.451], [0.914, 0.317, 0.014], [11.276, 8.278, 7.092], [7.316, 2.117, 6.48], [8.691, 0.33, 1.024], [10.064, 0.968, 4.055], [6.985, 1.715, 3.525], [4.521, 3.998, 1.398], [9.696, 0.675, 7.777], [6.395, 3.44, 10.967], [11.351, 5.711, 8.755], [6.467, 0.1, 11.33], [4.753, 1.03, 9.2], [11.32, 10.834, 8.491], [3.074, 10.171, 5.591], [5.547, 0.002, 1.406], [1.421, 5.923, 10.185], [9.366, 2.018, 11.424], [4.821, 6.851, 1.822], [11.943, 4.616, 0.775], [6.921, 10.428, 0.322], [0.178, 3.083, 11.236], [9.941, 6.322, 1.837], [10.181, 6.023, 5.204], [10.494, 8.807, 3.439], [12.1, 0.492, 9.843], [11.476, 11.597, 1.857], [5.829, 7.853, 7.743], [11.799, 3.515, 3.696], [4.876, 0.154, 5.567], [0.579, 2.946, 8.182], [0.365, 5.629, 6.262], [2.338, 0.308, 7.548], [10.683, 10.942, 5.452], [9.798, 8.351, 9.854], [1.98, 8.078, 7.787], [4.144, 9.457, 0.634], [11.8, 7.129, 11.926], [9.812, 9.883, 0.376], [5.728, 4.256, 8.358], [10.79, 3.274, 6.559], [12.524, 0.482, 6.195], [7.48, 8.084, 2.118], [1.473, 10.847, 9.323], [3.134, 3.521, 9.503], [6.91, 9.665, 10.275], [8.467, 9.94, 7.632], [5.54, 10.299, 3.424], [3.763, 1.771, 12.284], [12.219, 10.362, 11.585], [9.131, 11.754, 10.413], [8.603, 4.191, 8.609], [2.431, 8.637, 2.841], [4.201, 8.6, 10.402], [0.189, 6.237, 3.272], [1.949, 6.242, 0.837], [1.685, 8.595, 11.728], [4.446, 10.772, 8.428], [3.443, 5.247, 6.652], [0.563, 10.902, 3.777], [7.948, 8.359, 5.184], [8.445, 11.01, 2.998], [4.444, 5.785, 11.614], [3.433, 11.624, 11.595], [1.892, 2.791, 5.251]]}}, "structure_relaxed_by_dft": {"cubic_cell_side_angstrom": 12.801, "positions_angstrom": {"Si": [[6.108, 7.784, 12.413], [10.905, 3.042, 9.366], [4.061, 6.323, 9.094], [2.341, 0.066, 4.786], [0.502, 10.486, 6.575], [9.084, 3.546, 4.437], [2.362, 7.211, 5.243], [4.076, 2.476, 7.041], [1.321, 10.59, 0.742], [2.414, 4.115, 12.195], [12.589, 8.27, 9.535], [10.851, 12.629, 12.201], [8.919, 6.952, 7.411], [7.587, 1.547, 9.323], [2.032, 0.937, 10.24], [5.983, 10.197, 6.047]], "Ta": [[3.889, 1.872, 3.236], [12.544, 8.58, 1.377], [9.333, 3.374, 1.742], [7.794, 12.19, 5.445], [6.904, 12.121, 8.007], [2.9, 5.089, 3.682], [0.308, 0.854, 3.286], [6.922, 2.623, 0.771], [8.705, 7.7, 12.212], [4.96, 3.683, 4.827], [7.023, 6.44, 10.322], [7.233, 5.444, 0.352], [0.22, 8.5, 4.863], [11.347, 1.703, 1.305]], "Zr": [[1.534, 3.014, 1.796], [5.009, 7.425, 4.956], [7.222, 5.253, 6.027], [7.138, 5.116, 3.191], [2.896, 12.233, 2.161], [9.722, 5.071, 11.422], [0.754, 0.373, 12.726], [11.312, 8.334, 7.035], [7.324, 2.098, 6.53], [8.666, 0.326, 1.052], [10.061, 0.965, 4.088], [7.009, 1.854, 3.572], [4.502, 4.031, 1.431], [9.717, 0.678, 7.721], [6.378, 3.425, 10.994], [11.393, 5.672, 8.659], [6.512, 0.13, 11.487], [4.82, 0.95, 9.173], [11.307, 10.916, 8.429], [3.097, 10.155, 5.614], [5.565, 0.121, 1.548], [1.473, 5.87, 10.113], [9.405, 2.053, 11.444], [4.838, 6.822, 2.013], [12.021, 4.523, 0.713], [6.662, 10.426, 0.444], [0.212, 3.06, 11.156], [10.032, 6.365, 1.689], [10.217, 6.037, 5.081], [10.508, 8.846, 3.357], [12.102, 0.519, 9.798], [11.402, 11.561, 1.851], [6.06, 7.908, 7.823], [11.856, 3.505, 3.744], [4.936, 0.138, 5.634], [0.641, 3.006, 8.152], [0.352, 5.602, 6.25], [2.385, 0.24, 7.528], [10.745, 11.035, 5.435], [9.698, 8.238, 9.724], [2.057, 8.082, 7.819], [3.924, 9.23, 0.617], [11.766, 7.142, 11.878], [9.659, 10.05, 0.382], [5.716, 4.282, 8.325], [10.793, 3.301, 6.574], [12.596, 0.499, 6.237], [7.459, 8.082, 2.133], [1.457, 10.85, 9.321], [3.221, 3.483, 9.576], [6.903, 9.678, 10.329], [8.599, 9.98, 7.533], [5.297, 10.216, 3.357], [3.746, 1.725, 12.304], [12.103, 10.321, 11.497], [9.048, 11.715, 10.349], [8.584, 4.237, 8.644], [2.387, 8.562, 2.903], [4.183, 8.646, 10.441], [0.121, 6.223, 3.202], [1.987, 6.245, 0.904], [1.599, 8.569, 11.662], [4.396, 10.68, 8.39], [3.351, 5.2, 6.761], [0.675, 10.913, 3.724], [7.945, 8.273, 5.121], [8.284, 10.933, 3.017], [4.367, 5.847, 11.732], [3.417, 11.584, 11.709], [1.885, 2.767, 5.253]]}}, "run_times": ["tight r²SCAN relaxation in our DFT code, 6 runs (100 atoms): 33 to 121 s each on 16 vCPUs (AMD EPYC).", "r²SCAN relaxations in our DFT code at a strain of each sign, 21 runs (100 atoms): 56 to 100 s each on 16 vCPUs (AMD EPYC, Intel Xeon)."]}